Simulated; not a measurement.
{"reaction": "SiH3(iBu) → SiH3 + iBu", "what": "Loss of iBu from isobutylsilane as a radical, in the gas", "ligands": {"iBu": "isobutyl"}, "about": "Each species is calculated as one uncharged molecule in vacuum, in its lowest form found, whatever its form in a real solid, liquid or vapour. Molecules are chosen to fill series, and some have never been made.", "series": ["Loss of iBu from MH3(iBu) as a radical, in the gas", "Loss of X from SiH3X as a radical, in the gas", "Loss of iBu from Si(iBu)Z3 as a radical, in the gas"], "method": {"program": "The DFT code, in Gaussian basis sets, with all electrons and scalar relativity (X2C).", "structures": "Shapes, conformers and spins were searched with the learned potential OrbMol-v2. The lowest few of each spin were then relaxed in PBE0-D3(BJ), which also gave the harmonic vibrations. That used x2c-TZVPPall on C and H, and the energies' basis on other atoms.", "energies": "Single points on those structures, each with a search for lower electronic states, in x2c-TZVPPall (quadruple zeta from K on) with added diffuse functions, and with no counterpoise correction. Open shells are unrestricted, and so is a singlet where that lowers it. Each species has the spin that is lowest in ωB97M-V, which is the main method. ωB97M(2) is a double hybrid.", "CCSD(T)": "On restricted Hartree–Fock orbitals, in x2c-TZVPPall, plus MP2's change on going to x2c-QZVPPall with added diffuse functions. Hf to Hg instead have cc-pwCVTZ-PP and cc-pwCVQZ-PP, with core potentials. The valence is correlated, with any shells just under it, and the rest is frozen. It isn't extrapolated to a complete basis.", "thermal_terms": "An ideal gas at 1 bar, of rigid rotors with PBE0-D3(BJ)'s unscaled harmonic vibrations. The entropy of modes under about 100 cm⁻¹ is damped by Grimme's formula. Only one conformer counts, so entropies and free energies of floppy molecules are rough. All the methods share these terms, and the spin–orbit shift.", "charges_and_bond_orders": "Intrinsic charges and spin populations come from the DFT code's own form of intrinsic atomic orbitals, and bond orders are Wiberg–Mayer indices in similar orbitals.", "spin_orbit_coupling": "Only degenerate radicals' first-order lowering is counted, from their PBE0 orbitals, or for a free atom from the DFT code's built-in PBE atom."}, "check_against_measurements": "On 36 measured main-group bond enthalpies (nearly all to H, halogens or alkyls, and none of them to Ga or In), ωB97M-V is off by a mean of 10 kJ/mol (3.1%), and passes the marks that were set beforehand. Its changes between like molecules are 18% off, and 40 of the 40 clear ones have the right sign. The other methods' mean errors are PBE0-D3(BJ) 4.7% on 39, r²SCAN-D4 5.4% on 39, ωB97M(2) 3.3%, CCSD(T) 3.3% on 38. Cases that the two ωB97M functionals were probably fitted to don't count for those.", "check_of_the_search": "Of 139 random reactions that were searched again, with 2.5 times the effort and other random starts, 0 of 263 species and 2 of 32 saddles came out over 4 kJ/mol lower. The largest fall in a barrier was 41 kJ/mol (13%). The reaction enthalpies moved by a mean of 0.1 kJ/mol (0.04%). That leaves out 1 whose repeat hadn't ended.", "products_less_reactants": {"enthalpy_at_298_K_kJ_per_mol": {"ωB97M-V": 361.0, "PBE0-D3(BJ)": 341.1, "r²SCAN-D4": 323.3, "ωB97M(2)": 361.7, "CCSD(T)": 353.4}, "agreement": "The 5 values agree on its sign. They span 38 kJ/mol, or 11% of ωB97M-V's.", "its_parts_kJ_per_mol": {"ωB97M-V electronic energy": 378.2, "spin–orbit shift": 0.0, "PBE0-D3(BJ) zero-point energy": -22.8, "heating to 298 K": 5.6}, "PBE0-D3(BJ)_entropy_at_298_K_J_per_mol_K": 172, "ωB97M-V_Gibbs_energy_at_1_bar_kJ_per_mol": {"298 K": 310, "500 K": 274, "700 K": 238}, "D3(BJ)_dispersion's_part_of_PBE0's_value_kJ_per_mol": 9.8}, "the_broken_bond_in_PBE0-D3(BJ)": {"ligand": "iBu", "distances_Å": {"Si–C": 1.878}, "bond_order": 0.94, "relaxed_force_constant_N_per_m": 276, "ligand's_intrinsic_charge_e": -0.25, "ligand's_Bader_charge_e": -0.67, "electronic_energy_to_part_the_unrelaxed_fragments_kJ_per_mol": 396, "their_relaxation_afterwards_kJ_per_mol": {"the rest": -2, "the ligand": -37}}, "ceilings_on_the_rate": {"method": "A rough ceiling, as no path was searched: the equilibrium constant, times the rate at which the two products would rejoin if every collision of hard spheres 5 Å across did so, and at most kT/h. A barrier to rejoining, a change of spin or the need to line up makes the real rate lower, perhaps by powers of ten. It's the forward rate alone, in the high-pressure limit, so a small molecule at a reactor's pressure can be far slower, and a surface far faster. The rates aren't checked against measurements, and an error of 10 kJ/mol changes one 8-fold at 300 °C. The methods share their entropies, whose error can be tenfold too, and isn't in the spread.", "200 °C": {"log10_of_the_rate_per_s": {"ωB97M-V": -20.8, "PBE0-D3(BJ)": -18.6, "r²SCAN-D4": -16.7, "ωB97M(2)": -20.9, "CCSD(T)": -20.0}, "spread_across_methods_in_powers_of_ten": 4.2, "in_ωB97M-V": {"set_by": "the products' parting", "ΔH_kJ_per_mol": 362, "log10_of_the_prefactor_of_exp(−ΔH/RT)_per_s": 19.1}}, "300 °C": {"log10_of_the_rate_per_s": {"ωB97M-V": -13.9, "PBE0-D3(BJ)": -12.1, "r²SCAN-D4": -10.4, "ωB97M(2)": -13.9, "CCSD(T)": -13.2}, "spread_across_methods_in_powers_of_ten": 3.5, "in_ωB97M-V": {"set_by": "the products' parting", "ΔH_kJ_per_mol": 361, "log10_of_the_prefactor_of_exp(−ΔH/RT)_per_s": 19.1}}, "400 °C": {"log10_of_the_rate_per_s": {"ωB97M-V": -9.0, "PBE0-D3(BJ)": -7.4, "r²SCAN-D4": -6.1, "ωB97M(2)": -9.0, "CCSD(T)": -8.4}, "spread_across_methods_in_powers_of_ten": 3.0, "in_ωB97M-V": {"set_by": "the products' parting", "ΔH_kJ_per_mol": 361, "log10_of_the_prefactor_of_exp(−ΔH/RT)_per_s": 19.0}}}, "species": [{"species": "SiH3(iBu)", "name": "isobutylsilane", "formula": "C4H12Si", "spin": "singlet", "starts_relaxed": {"by the learned potential": 24, "by DFT, until clearly higher": 2}, "in_PBE0-D3(BJ)": {"bonds_to_the_centre": [{"ligand": "H", "count": 3, "distances_Å": {"Si–H": 1.487}, "bond_order": 0.96, "relaxed_force_constant_N_per_m": 279, "ligand's_intrinsic_charge_e": -0.13}, {"ligand": "iBu", "count": 1, "distances_Å": {"Si–C": 1.878}, "bond_order": 0.94, "relaxed_force_constant_N_per_m": 276, "ligand's_intrinsic_charge_e": -0.25}], "angles_degrees": {"C–Si–H": [110, 112], "H–Si–H": [108]}, "centre's_charge_e": {"intrinsic": 0.62, "Bader": 2.71}, "dipole_moment_D": 0.92, "highest_filled_level_eV": -8.42, "orbital_gap_eV": 8.23, "zero_point_energy_kJ_per_mol": 384.4, "entropy_at_298_K_J_per_mol_K": 359, "strongest_harmonic_infrared_bands_[cm⁻¹,km/mol]": [[927, 219], [2206, 221], [2210, 97], [3110, 59], [3119, 64]], "atoms_Å": "Si 0.000 0.000 0.000; H 0.469 -0.404 -1.352; H -1.480 0.143 -0.056; H 0.331 -1.099 0.949; C 2.738 2.859 1.532; C 2.261 1.530 0.964; C 3.131 1.106 -0.210; C 0.782 1.608 0.576; H 3.782 2.804 1.849; H 2.659 3.648 0.779; H 2.139 3.161 2.394; H 2.362 0.771 1.750; H 3.035 1.817 -1.036; H 2.855 0.121 -0.591; H 4.184 1.069 0.077; H 0.645 2.360 -0.210; H 0.196 1.960 1.432"}}, {"species": "SiH3", "name": "silyl radical", "formula": "H3Si", "spin": "doublet", "⟨S²⟩_in_ωB97M-V": 0.751, "starts_relaxed": {"by the learned potential": 16, "by DFT, until clearly higher": 3}, "in_PBE0-D3(BJ)": {"bonds_to_the_centre": [{"ligand": "H", "count": 3, "distances_Å": {"Si–H": 1.485}, "bond_order": 0.98, "relaxed_force_constant_N_per_m": 282, "ligand's_intrinsic_charge_e": -0.1}], "angles_degrees": {"H–Si–H": [111]}, "centre's_charge_e": {"intrinsic": 0.3, "Bader": 2.0}, "centre's_intrinsic_spin_population": 1.01, "dipole_moment_D": 0.01, "highest_filled_level_eV": -6.4, "orbital_gap_eV": 3.84, "zero_point_energy_kJ_per_mol": 55.4, "entropy_at_298_K_J_per_mol_K": 217, "strongest_harmonic_infrared_bands_[cm⁻¹,km/mol]": [[746, 54], [925, 114], [2195, 7], [2235, 209]], "atoms_Å": "Si 0.000 0.000 0.000; H 1.078 -0.775 -0.666; H 0.330 1.447 0.047; H -0.283 -0.531 1.358"}}, {"species": "iBu", "name": "isobutyl radical", "formula": "C4H9", "smiles": "[CH2]C(C)C", "spin": "doublet", "⟨S²⟩_in_ωB97M-V": 0.753}], "run_times": ["search over shapes, conformers and spins, with the learned potential OrbMol-v2, 3 runs (4 to 17 atoms): 11 to 43 s each on 4 vCPUs (AMD EPYC).", "PBE0-D3(BJ) relaxations and vibrations, in the DFT code (17 atoms): 54 s on 8 vCPUs (AMD EPYC).", "single points in four functionals, with PBE0's charges and bond orders, in the DFT code (17 atoms): 54 s on 8 vCPUs (AMD EPYC).", "PBE0-D3(BJ) relaxations and vibrations, in the DFT code, 2 runs (4 to 13 atoms): 10 to 43 s each on 4 vCPUs (AMD EPYC).", "single points in four functionals, with PBE0's charges and bond orders, in the DFT code, 2 runs (4 to 13 atoms): 11 to 35 s each on 4 vCPUs (AMD EPYC).", "CCSD(T) in a triple-zeta basis, and MP2 in a quadruple-zeta one, in the DFT code (17 atoms): 77 s on 16 vCPUs (AMD EPYC).", "CCSD(T) in a triple-zeta basis, and MP2 in a quadruple-zeta one, in the DFT code (4 atoms): 4 s on 4 vCPUs (AMD EPYC).", "CCSD(T) in a triple-zeta basis, and MP2 in a quadruple-zeta one, in the DFT code (13 atoms): 80 s on 8 vCPUs (AMD EPYC).", "PBE0-D3(BJ) single points of the two unrelaxed fragments, in the DFT code (4 atoms): 5 s on 4 vCPUs (AMD EPYC)."]}